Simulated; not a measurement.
{"material": "amorphous SiO₂/largely crystalline HfO₂ with an oxide layer of 75% Bi and 25% La", "family": "dipole layers between amorphous silica and largely crystalline hafnia", "design": {"dopant": "La", "codopant": "Bi", "share": 75}, "added_cations_1e14_per_cm2": {"Bi": 5.44, "La": 1.81}, "method": "Learned potentials made this structure. NEP89 quenched the two films, and PET-MAD relaxed them, and then, with every mass set to 25 u, melted the middle of the stack at 5000 K, held it at 3200 K for 4.5 ps, cooled it to 1400 K in 9 ps and then to 100 K, and relaxed it. r²SCAN at 500 eV (PAW, Γ point, dipole correction) then relaxed it for up to 12 steps, towards 0.12 eV/Å. Atoms tagged 0 stayed where the potentials put them, and those tagged 2 moved as one body. The undoped stacks' and crystalline oxides' values were calculated beforehand in the DFT code, with the same PAW files. A threshold shift is the vacuum step of a blank, which is the same stack with a layer of HfO₂, less this stack's.", "check_against_measurements": "This method missed its check: for six elements, differences between mean shifts were 0.32 V off, where 0.25 was allowed and predicting no change gives 0.44. That supports a large change's direction, and not its size. The other quantities are unchecked. No measured shift was compared for Bi.", "limits": "There is no silicon channel, gate metal or fixed charge, and the layer was put at the interface by hand. The potentials have no explicit long-range electrostatics. PET-MAD's energies favour large dipoles more than r²SCAN's do, so it probably exaggerates differences between layers. The slab's free faces can set its gap. The melt's height is fixed by an assumed volume for each oxide, which the added thickness mostly repeats.", "note": "This is one small glass. Its step scatters from glass to glass by 0.6 to 1.2 V, depending on the layer, so only the mean of many is a prediction. A state's shares are as the DFT code divides it among the atoms, and another division would give other shares.", "zero_of_the_shifts": "The blank only adds HfO₂ to HfO₂, which should shift nothing, yet its vacuum step lies 0.26 ± 0.05 V from that of the stack with no layer, for an unknown cause. So the zero of these shifts is unsure by about that much, and those from the blank were mostly more negative than the measured ones.", "threshold_shift_of_all_cells_V": {"mean": -0.705, "standard_error": 0.06, "cells": 126, "mean_from_the_stack_with_no_layer": -0.448}, "r2SCAN": {"vacuum_step_hafnia_less_silica_eV": -0.895, "slab_gap_eV": 3.623, "highest_filled_state_shares": {"Si": 0.0, "O": 0.94, "Hf": 0.05, "La": 0.0, "Bi": 0.01}, "lowest_empty_state_shares": {"Si": 0.01, "O": 0.44, "Hf": 0.09, "La": 0.03, "Bi": 0.43}, "threshold_shift_V": -0.613, "largest_force_left_eV_per_angstrom": 0.048, "dopants": {"Bi": {"effective_coordination_number": 3.45, "oxygen_bond_angstrom": 2.179, "share_of_its_oxygens_on_Si": 0.42, "share_of_its_oxygens_on_Hf": 0.53}, "La": {"effective_coordination_number": 5.56, "oxygen_bond_angstrom": 2.432, "share_of_its_oxygens_on_Si": 0.22, "share_of_its_oxygens_on_Hf": 0.44}}, "Si_O_Si_bridges": 43, "oxygens_on_one_Si": 10, "O_O_bonds": 0}, "structure_from_the_learned_potentials": {"cell_angstrom": [10.5, 10.5, 30.0], "elements": "Si O O O O O O Si O Si O O Si O Si Si O O O O O O O Si O Si Si Si O Si O O Si O Si O O O Si Si O O O O O O Si Si O O O O O O Si Si O O O O O Si Si O O O O Si O Si O Si O Hf Hf O Hf Hf Hf O O Hf Hf O O Hf Hf O Hf O O O O O O O Hf O Hf Hf O O O Hf O O O O O O Hf O O Hf O O O Hf O O O Hf O O O Hf O Hf O O O O O O O Hf Hf O Hf Hf O O O O La O Bi O O O Bi O O O O O Bi La Bi Bi O Bi O O", "tags": "00010101010100010110011010101001110000010110100111100011001011001011111012222121222122121121212221111221221122111111122222211221112121211221211111111111111111111111", "positions_angstrom": [[4.192, 7.309, 6.526], [10.113, 2.678, 7.202], [5.676, 0.878, 5.404], [1.752, 6.948, 13.808], [7.445, 2.252, 6.91], [4.094, 7.547, 12.58], [2.158, 2.069, 6.681], [5.344, 8.392, 12.029], [2.629, 6.923, 6.299], [0.197, 2.659, 12.074], [1.363, 6.406, 8.627], [2.096, 5.19, 10.93], [7.486, 5.762, 8.861], [6.693, 7.176, 8.748], [5.198, 10.013, 6.224], [8.247, 0.33, 10.014], [8.448, 8.192, 6.66], [7.818, 5.188, 10.346], [6.695, 7.684, 12.617], [10.499, 6.681, 6.259], [5.989, 3.708, 5.537], [3.212, 2.865, 10.951], [1.857, 7.722, 11.187], [3.377, 1.341, 7.477], [1.858, 9.994, 15.838], [1.363, 6.176, 6.999], [9.352, 0.177, 12.729], [5.959, 2.256, 6.287], [5.405, 9.892, 12.685], [1.162, 3.162, 7.363], [6.44, 9.789, 7.245], [8.837, 6.058, 12.608], [1.329, 6.442, 10.268], [9.354, 0.033, 11.126], [8.837, 1.728, 7.507], [5.156, 6.067, 6.167], [8.263, 9.516, 9.063], [6.666, 4.734, 7.907], [5.213, 7.354, 9.365], [7.406, 6.35, 13.293], [4.788, 8.552, 5.62], [10.383, 5.346, 15.598], [4.951, 5.99, 10.21], [4.737, 2.256, 7.387], [6.859, 0.675, 10.811], [1.644, 3.34, 8.918], [6.424, 5.077, 6.313], [6.439, 0.64, 12.396], [3.681, 0.906, 15.179], [1.397, 3.472, 12.826], [10.261, 6.231, 10.55], [8.926, 6.031, 8.177], [8.643, 1.626, 9.115], [3.774, 10.405, 6.893], [2.63, 4.07, 11.946], [9.2, 5.287, 11.256], [4.245, 7.67, 8.124], [7.83, 5.786, 5.812], [5.263, 8.591, 10.43], [1.404, 4.589, 6.676], [3.889, 4.489, 12.815], [3.173, 9.862, 14.823], [8.938, 6.659, 6.667], [8.978, 0.225, 6.895], [9.948, 1.661, 13.09], [2.813, 1.052, 8.974], [2.548, 9.411, 13.365], [2.147, 2.184, 9.928], [0.887, 1.791, 10.869], [2.506, 7.881, 12.708], [7.689, 6.766, 14.806], [8.029, 9.513, 7.453], [5.88, 8.175, 19.554], [9.479, 1.504, 24.169], [4.232, 9.338, 23.068], [0.733, 7.899, 24.592], [5.98, 1.502, 24.169], [0.9, 3.102, 19.213], [9.479, 6.754, 24.168], [4.16, 9.883, 20.918], [2.481, 8.221, 22.775], [7.729, 9.34, 23.071], [2.481, 6.75, 24.165], [4.122, 4.208, 20.944], [0.727, 5.458, 24.534], [0.73, 4.087, 23.066], [9.555, 5.648, 20.394], [7.725, 5.46, 24.541], [2.346, 0.188, 20.448], [0.75, 9.474, 20.949], [7.731, 2.653, 24.595], [9.647, 9.433, 18.883], [5.981, 2.973, 22.78], [1.158, 2.139, 17.463], [7.732, 7.902, 24.596], [4.23, 7.899, 24.594], [7.729, 4.09, 23.069], [8.881, 9.543, 15.997], [7.909, 8.259, 18.881], [5.864, 10.42, 19.966], [7.699, 9.739, 20.818], [2.48, 2.97, 22.774], [4.228, 2.65, 24.594], [2.728, 0.936, 17.322], [7.726, 0.211, 24.544], [9.468, 0.251, 22.584], [6.501, 5.04, 13.159], [7.105, 7.444, 17.252], [0.733, 2.649, 24.593], [2.476, 0.246, 22.583], [2.58, 5.832, 20.521], [7.881, 6.908, 20.482], [4.253, 6.767, 21.005], [4.304, 3.35, 19.106], [4.135, 2.519, 17.212], [1.818, 9.978, 18.591], [6.607, 0.801, 15.768], [0.731, 9.337, 23.067], [9.479, 8.225, 22.78], [5.976, 0.25, 22.584], [0.727, 0.208, 24.536], [4.23, 4.088, 23.066], [2.477, 5.496, 22.582], [7.499, 3.288, 17.256], [5.882, 4.769, 19.001], [5.981, 6.751, 24.168], [5.974, 5.499, 22.582], [5.997, 6.072, 20.602], [0.643, 1.529, 20.455], [2.734, 7.481, 19.193], [4.231, 0.208, 24.539], [8.653, 1.622, 19.441], [5.981, 8.224, 22.78], [2.929, 1.845, 19.422], [9.468, 5.5, 22.583], [7.52, 3.229, 19.248], [9.565, 0.184, 20.484], [9.48, 2.975, 22.78], [2.48, 1.501, 24.166], [0.811, 8.098, 18.797], [4.23, 5.457, 24.538], [9.505, 6.863, 18.521], [7.755, 4.375, 20.917], [0.715, 6.822, 20.425], [8.475, 5.497, 16.729], [2.49, 4.474, 18.89], [1.836, 5.749, 15.668], [7.098, 10.123, 18.225], [4.299, 8.838, 15.358], [10.199, 9.49, 13.316], [5.323, 2.354, 15.273], [5.836, 2.006, 12.948], [0.761, 4.341, 20.94], [5.864, 1.998, 19.657], [1.33, 7.372, 16.959], [9.58, 4.173, 18.923], [0.108, 8.635, 15.177], [6.698, 8.891, 15.33], [8.37, 0.92, 17.052], [5.552, 4.22, 11.486], [4.399, 10.251, 18.278], [4.362, 8.148, 17.99], [9.659, 3.758, 11.491], [7.787, 0.144, 13.228]]}, "structure_after_r2SCAN": {"cell_angstrom": [10.5, 10.5, 30.0], "elements": "Si O O O O O O Si O Si O O Si O Si Si O O O O O O O Si O Si Si Si O Si O O Si O Si O O O Si Si O O O O O O Si Si O O O O O O Si Si O O O O O Si Si O O O O Si O Si O Si O Hf Hf O Hf Hf Hf O O Hf Hf O O Hf Hf O Hf O O O O O O O Hf O Hf Hf O O O Hf O O O O O O Hf O O Hf O O O Hf O O O Hf O O O Hf O Hf O O O O O O O Hf Hf O Hf Hf O O O O La O Bi O O O Bi O O O O O Bi La Bi Bi O Bi O O", "tags": "00010101010100010110011010101001110000010110100111100011001011001011111012222121222122121121212221111221221122111111122222211221112121211221211111111111111111111111", "positions_angstrom": [[4.192, 7.309, 6.526], [10.113, 2.678, 7.202], [5.676, 0.878, 5.404], [1.658, 7.042, 13.8], [7.445, 2.252, 6.91], [4.016, 7.597, 12.577], [2.158, 2.069, 6.681], [5.269, 8.403, 11.972], [2.629, 6.923, 6.299], [0.2, 2.667, 12.079], [1.363, 6.406, 8.627], [2.082, 5.198, 10.935], [7.486, 5.762, 8.861], [6.693, 7.176, 8.748], [5.198, 10.013, 6.224], [8.218, 0.335, 10.006], [8.448, 8.192, 6.66], [7.81, 5.167, 10.335], [6.63, 7.643, 12.437], [10.499, 6.681, 6.259], [5.989, 3.708, 5.537], [3.208, 2.879, 10.948], [1.807, 7.736, 11.14], [3.377, 1.341, 7.477], [1.508, 10.028, 15.662], [1.363, 6.176, 6.999], [9.294, 0.227, 12.725], [5.959, 2.256, 6.287], [5.385, 9.882, 12.672], [1.162, 3.162, 7.363], [6.44, 9.789, 7.245], [8.807, 6.069, 12.583], [1.308, 6.439, 10.26], [9.322, 0.084, 11.124], [8.837, 1.728, 7.507], [5.156, 6.067, 6.167], [8.263, 9.516, 9.063], [6.666, 4.734, 7.907], [5.213, 7.354, 9.365], [7.357, 6.392, 13.215], [4.788, 8.552, 5.62], [10.191, 5.403, 15.552], [4.954, 6.004, 10.22], [4.737, 2.256, 7.387], [6.808, 0.665, 10.767], [1.644, 3.34, 8.918], [6.424, 5.077, 6.313], [6.375, 0.664, 12.352], [3.329, 0.989, 15.025], [1.395, 3.484, 12.832], [10.242, 6.208, 10.527], [8.926, 6.031, 8.177], [8.643, 1.626, 9.115], [3.774, 10.405, 6.893], [2.622, 4.08, 11.945], [9.186, 5.276, 11.247], [4.245, 7.67, 8.124], [7.83, 5.786, 5.812], [5.182, 8.627, 10.381], [1.404, 4.589, 6.676], [3.882, 4.492, 12.815], [2.864, 9.933, 14.706], [8.938, 6.659, 6.667], [8.978, 0.225, 6.895], [9.951, 1.679, 13.099], [2.813, 1.052, 8.974], [2.419, 9.502, 13.191], [2.148, 2.185, 9.93], [0.891, 1.798, 10.874], [2.417, 7.933, 12.669], [7.608, 6.913, 14.701], [8.029, 9.513, 7.453], [5.473, 8.251, 19.386], [9.068, 1.556, 24.005], [3.82, 9.389, 22.904], [0.321, 7.95, 24.428], [5.569, 1.554, 24.005], [0.518, 3.166, 19.049], [9.068, 6.805, 24.004], [3.761, 9.976, 20.751], [2.07, 8.273, 22.611], [7.318, 9.392, 22.907], [2.07, 6.802, 24.001], [3.703, 4.253, 20.781], [0.316, 5.51, 24.37], [0.319, 4.139, 22.902], [9.153, 5.691, 20.243], [7.314, 5.512, 24.377], [1.942, 0.262, 20.275], [0.345, 9.534, 20.773], [7.32, 2.704, 24.431], [9.236, 9.5, 18.741], [5.569, 3.025, 22.615], [0.746, 2.207, 17.294], [7.32, 7.954, 24.431], [3.818, 7.951, 24.43], [7.318, 4.142, 22.905], [8.583, 9.586, 15.891], [7.513, 8.304, 18.724], [5.458, 10.473, 19.774], [7.285, 9.801, 20.648], [2.069, 3.022, 22.61], [3.817, 2.701, 24.429], [2.309, 1.003, 17.138], [7.314, 0.263, 24.379], [9.057, 0.303, 22.42], [6.489, 5.044, 13.158], [6.739, 7.427, 17.122], [0.322, 2.701, 24.429], [2.065, 0.298, 22.419], [2.179, 5.906, 20.384], [7.481, 6.958, 20.323], [3.876, 6.802, 20.854], [3.892, 3.418, 18.937], [3.732, 2.596, 17.045], [1.394, 10.08, 18.424], [6.277, 0.85, 15.607], [0.32, 9.389, 22.903], [9.068, 8.277, 22.616], [5.564, 0.302, 22.419], [0.316, 0.26, 24.372], [3.819, 4.14, 22.902], [2.066, 5.548, 22.418], [7.115, 3.348, 17.072], [5.476, 4.811, 18.83], [5.569, 6.802, 24.004], [5.563, 5.551, 22.418], [5.604, 6.104, 20.436], [0.219, 1.589, 20.273], [2.321, 7.671, 19.215], [3.82, 0.26, 24.375], [8.203, 1.663, 19.273], [5.57, 8.275, 22.616], [2.5, 1.937, 19.265], [9.057, 5.552, 22.418], [7.095, 3.282, 19.064], [9.144, 0.256, 20.326], [9.069, 3.026, 22.616], [2.069, 1.553, 24.002], [0.406, 8.19, 18.738], [3.819, 5.509, 24.374], [9.149, 6.929, 18.386], [7.34, 4.419, 20.747], [0.297, 6.875, 20.329], [8.2, 5.518, 16.596], [2.092, 4.585, 18.705], [1.636, 5.82, 15.67], [6.708, 10.144, 18.005], [3.969, 8.923, 15.309], [10.108, 9.509, 13.293], [5.002, 2.418, 15.154], [5.706, 2.029, 12.831], [0.361, 4.388, 20.772], [5.444, 2.051, 19.463], [1.107, 7.462, 16.924], [9.172, 4.226, 18.759], [-0.233, 8.56, 15.117], [6.367, 8.93, 15.284], [8.036, 0.964, 16.893], [5.542, 4.199, 11.487], [3.976, 10.314, 18.114], [3.89, 8.204, 17.882], [9.647, 3.751, 11.492], [7.729, 0.257, 13.2]]}, "run_times": ["melt and quench of 2 cells with the learned potential PET-MAD, 64 runs (164 atoms): 2,636 to 8,797 s each on 4 vCPUs (AMD EPYC, Intel Xeon).", "r²SCAN relaxation, 127 runs (164 atoms): 116 to 1,249 s each on 16 vCPUs (AMD EPYC, Intel Xeon).", "HSE06 single point, 4 runs (164 atoms): 659 to 1,110 s each on 16 vCPUs (Intel Xeon)."]}